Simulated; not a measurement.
{"formula": "SrIn2Sn2", "space_group": "R-3m", "property": "relaxed structure and formation energy", "method": {"name": "r²SCAN", "program": "dft", "known_error": "On alloys and other crystals with few anions or none in our tests, it missed measured formation enthalpies by 0.05 eV per atom and volumes by 1.5% on average. Its competing phases and elements may have used any of our builds. Put on one zero, their energies agreed within 0.13 meV per atom in nine of ten, but about one magnetic run in fifty ended in another state."}, "notes": ["A learned potential took the relaxation's first steps, and DFT finished it. No distortion of lower symmetry was looked for, except any that an order of spins or orbitals brings, so the crystal may be unstable against one.", "The values with spin–orbit coupling rest on a further run, with no atom moved. All the others leave it out.", "The hull is built from a list of measured and predicted phases of these elements, in the same method. Most of those were relaxed by a learned potential and then loosely by DFT, which in a few left the potential's cell as it was.", "The states at the Fermi level are averaged over about 0.1 eV.", "The formation energy is relative to fcc Sr (ferromagnetic in r²SCAN, unlike the real metal; the moments lower that metal by about 8 meV per Sr atom), tetragonal In and grey Sn.", "r²SCAN puts grey tin, the reference for Sn, about 0.1 eV per atom too far below white tin, the metal (against the real difference in Mehl et al., arXiv:2010.07168). So a metal's formation energy can be about 0.1 eV too high for each Sn atom, as our fit to measured intermetallics also finds, with a wide scatter. That changes its energy above the hull only where elemental Sn is a competing phase."], "caution": "Some of these results are doubtful; see the notes after them.", "values": {"formation_energy_eV_per_atom": -0.289, "energy_above_hull_meV_per_atom": 99, "cohesive_energy_eV_per_atom": 2.91, "band_gap_eV": 0.0, "states_at_fermi_level_per_eV_per_atom": 0.38, "unenhanced_sommerfeld_coefficient_mJ_per_K2_per_mol_of_atoms": 0.9, "density_g_per_cm3": 6.14, "volume_Å3_per_atom": 29.98, "magnetic_order": "none", "formation_energy_with_spin_orbit_eV_per_atom": -0.291, "band_gap_with_spin_orbit_eV": 0.0, "states_at_fermi_level_with_spin_orbit_per_eV_per_atom": 0.38, "dimensions_of_bonding": 3, "is_polar": false, "nearest_neighbours_Å": {"Sn–Sn": 2.88, "In–Sn": 3.04, "Sr–Sn": 3.48}, "neighbours": {"Sr": "6 Sn at 3.48 Å and 8 In (6 at 3.80 and 2 at 4.12 Å)", "In": "3 Sn at 3.04 Å, 3 In at 3.47 Å and 4 Sr (3 at 3.80 and 1 at 4.12 Å) [3 more Sn at 3.78 Å]", "Sn": "1 Sn at 2.88 Å, 3 In at 3.04 Å and 3 Sr at 3.48 Å"}, "lowest_mixture_of_other_formulas": [{"formula": "SrInSn", "space_group": "P6_3/mmc", "share_of_atoms": 0.4, "formation_energy_eV_per_atom": -0.633, "structure_is_by_analogy": true}, {"formula": "SrIn4", "space_group": "I4/mmm", "share_of_atoms": 0.333, "formation_energy_eV_per_atom": -0.407, "structure_is_from": "the Materials Project"}, {"formula": "Sn", "share_of_atoms": 0.267}], "energy_above_that_mixture_meV_per_atom": 99}, "structure": {"cell": {"a": 5.174, "c": 19.395}, "sites": [["Sr", "3a", 0, 0, 0], ["In", "6c", 0, 0, 0.2122], ["Sn", "6c", 0, 0, 0.4258]], "relaxed_in": "r²SCAN", "before_relaxation": {"source": "a calculated one from the Alexandria database", "space_group": "R-3m", "cell": {"a": 5.237, "c": 19.076}, "sites": [["Sr", "3a", 0, 0, 0], ["In", "6c", 0, 0, 0.2105], ["Sn", "6c", 0, 0, 0.4238]]}}, "notes_on_the_results": {"notes": ["Another structure of this formula, one from Alexandria in space group P-3m1, lies 91 meV per atom below the crystal. That structure has a formation energy of −0.381 eV per atom and 31.7 Å³ per atom, and is listed with 5 atoms in its primitive cell. On its own mesh of k-points, that structure's gap is zero in r²SCAN.", "No moments survive from a start with parallel spins."]}, "run_times": {"relaxation_and_ground_state": ["The learned potential PET-MAD, first guess at the structure, which DFT may not use (5 atoms): 8 s on 4 vCPUs (AMD EPYC).", "r²SCAN single point, 4 runs (5 atoms): from 6 s (245 k-points, light settings) to 13 s (245 k-points, spin-polarised, light settings) on 4 vCPUs (Intel Xeon), summing to 41 s.", "r²SCAN relaxation (5 atoms, 245 k-points, 5 steps): 14 s on 4 vCPUs (Intel Xeon).", "r²SCAN relaxation (5 atoms, 675 k-points, 5 steps): 8 s on 16 vCPUs (Intel Xeon).", "r²SCAN single point with band energies (5 atoms, 320 k-points, bands at 165 k-points): 27 s on 4 vCPUs (Intel Xeon).", "r²SCAN single point with density of states (5 atoms, 196 k-points, 1,568-point k-mesh for the density of states): 16 s on 4 vCPUs (Intel Xeon).", "r²SCAN+SOC single point with density of states (5 atoms, 196 k-points, 1,568-point k-mesh for the density of states): 21 s on 16 vCPUs (Intel Xeon).", "Together these used 15 vCPU-minutes."]}}